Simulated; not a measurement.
{"material": "amorphous Ti₅₈Zr₂₆Ta₁₆ oxide", "family": "amorphous high-κ oxides", "design": {"base": "Ti", "second": "Ta", "second_percent": 16, "third": "Zr", "third_percent": 26, "fourth": null, "fourth_percent": 0, "nitrogen": 0}, "nominal_atomic_percent": {"O": 67.53, "Ta": 5.19, "Ti": 18.83, "Zr": 8.44}, "method": "One cell of this glass, which learned potentials quenched from the melt and DFT then relaxed. One cell's values scatter about the glass's. Springs kept the hot anions from pairing. So fast a quench leaves more disorder than a real glass has, and the composition may really crystallise or unmix. VASP then calculated the cells in r²SCAN+rVV10 at one k-point, without spin. A cell counts as relaxed if no force is over 0.15 eV/Å. A learned potential proposes how the ions follow a strain or a field, and directions in which it slides are pinned. That can leave one cell's modulus a fifth too high. The moduli are Voigt's averages, an upper bound. Neighbours are counted within 1.32 times the cation's usual distance to its three nearest anions, and their means are over the cations. The mean bond length averages each kind of bond's median. The formation energy is from the elements' crystals and molecules, whose runs had their own cutoff and k-meshes, with no correction. The electrons' responses are plain r²SCAN's. The spectrum is of independent electrons on a finer mesh, with the empty bands raised by HSE06's shift. Tauc's line is fitted where α is 30,000 to 200,000 per cm, and no gap is given where it ends well below the cells' lowest transitions. The index is at 633 nm, from ε∞ in a finite field, with that spectrum's dispersion.", "check_against_measurements": {"summary": "Against measurements on dense films and bulk glasses of oxides and oxynitrides, this method's mean error, and its root-mean-square error in a change, were: density 1% low and 5% (45 cases); Young's modulus 18% low and 21% (29 cases); index 1% high and 3% (34 cases); dielectric constant κ 3% low and 37% (76 cases); Tauc gap 13% low and 23% (31 cases, and 1 with no value). Over amorphous materials of all sorts, they were 1% high and 2% for 50 bond lengths, and 1% high and 13% for 53 coordination numbers. No formation energy or thermal conductivity was compared.", "properties": {"density": {"bar": "met", "least_change_taken_as_resolved": "12%"}, "Young's modulus": {"bar": "missed, with an error in a change of 21% (23% among films), against a bar of 11% and 64% for predicting no change", "least_change_taken_as_resolved": "26%"}, "refractive index": {"bar": "missed, with an error in a change of 4.1% among films, against a bar of 3.5% and 19% for predicting no change", "least_change_taken_as_resolved": "7%"}, "dielectric constant κ": {"bar": "missed, with an error in a change of 37% (45% among films), against a bar of 15% and 90% for predicting no change", "least_change_taken_as_resolved": "57%"}, "Tauc gap": {"bar": "missed, with an error in a change of 23%, against a bar of 9% and 39% for predicting no change", "least_change_taken_as_resolved": "26%"}, "mean bond length": {"bar": "missed, with an error in a change of 2.7% among films, against a bar of 2% and 22% for predicting no change", "least_change_taken_as_resolved": "4%"}, "mean coordination number": {"bar": "missed, with an error in a change of 13% (15% among films), against a bar of 10% and 69% for predicting no change", "least_change_taken_as_resolved": "17%"}}}, "atoms_in_the_cell": {"O": 69, "Ta": 6, "Ti": 19, "Zr": 8}, "density_g_per_cm3": 5.168, "youngs_modulus_gpa": 118.403, "mean_coordination": 5.939, "mean_bond_length_angstrom": 2.015, "formation_energy_ev_per_atom": -3.329, "static_dielectric_constant": 24.81, "refractive_index": 2.282, "tauc_gap_ev": 4.186, "bulk_modulus_gpa": 101.184, "shear_modulus_gpa": 45.366, "electronic_dielectric_constant": 4.951, "hse06_gap_between_levels_at_gamma_ev": 4.331, "failures": [], "structure_from_the_learned_potential": {"cubic_cell_side_angstrom": 10.724, "positions_angstrom": {"O": [[3.611, 0.583, 10.555], [1.02, 5.313, 2.467], [6.724, 1.788, 0.476], [4.675, 10.329, 6.74], [8.023, 9.615, 5.167], [2.933, 9.716, 5.031], [6.95, 7.284, 5.651], [9.311, 1.51, 10.393], [9.996, 3.133, 5.721], [6.203, 0.96, 5.476], [1.736, 9.298, 7.309], [4.615, 7.426, 2.429], [3.592, 2.9, 9.246], [0.639, 8.005, 1.625], [1.763, 4.821, 9.667], [0.362, 0.549, 4.051], [1.365, 3.286, 4.198], [3.829, 9.168, 8.823], [9.033, 9.035, 0.688], [6.384, 5.39, 2.936], [5.18, 10.191, 3.899], [9.728, 2.912, 2.596], [6.244, 9.278, 10.588], [1.352, 10.661, 0.674], [8.028, 3.737, 0.962], [10.501, 3.249, 8.414], [4.783, 5.722, 8.796], [2.984, 1.006, 3.449], [2.354, 1.134, 6.084], [7.43, 0.196, 2.256], [9.079, 8.123, 7.403], [1.137, 5.978, 5.221], [6.238, 3.152, 9.121], [7.191, 8.27, 2.767], [10.104, 5.316, 7.059], [6.544, 2.811, 3.125], [2.18, 3.909, 6.911], [8.442, 1.408, 4.098], [9.14, 6.206, 2.228], [5.178, 4.242, 0.313], [8.427, 4.483, 9.333], [1.59, 1.202, 8.599], [6.999, 5.432, 7.655], [1.737, 2.508, 1.675], [4.15, 2.194, 1.564], [10.357, 0.325, 6.721], [4.516, 7.834, 5.329], [8.252, 2.027, 8.064], [4.494, 2.027, 6.923], [10.716, 9.804, 9.369], [6.931, 6.123, 0.181], [9.545, 6.897, 4.747], [5.944, 8.193, 7.766], [4.379, 2.675, 4.488], [3.399, 9.559, 1.859], [10.382, 4.406, 0.255], [0.94, 6.697, 8.312], [5.072, 5.022, 5.356], [3.57, 6.49, 0.468], [9.833, 6.699, 10.164], [5.517, 0.859, 9.029], [7.848, 4.75, 5.004], [3.749, 4.621, 2.671], [7.172, 10.362, 7.737], [0.491, 8.654, 5.086], [3.359, 6.967, 7.271], [2.36, 7.637, 3.35], [6.794, 3.062, 6.385], [1.909, 8.143, 10.296]], "Ta": [[4.868, 2.228, 10.502], [3.534, 8.839, 6.81], [4.987, 5.542, 1.705], [4.144, 0.832, 5.169], [0.975, 10.421, 5.608], [2.642, 7.907, 1.462]], "Ti": [[7.989, 2.679, 10.057], [5.708, 9.712, 8.941], [7.388, 9.312, 1.338], [0.065, 5.014, 9.111], [10.489, 8.387, 10.609], [0.452, 3.79, 1.749], [10.105, 2.076, 4.213], [4.125, 8.622, 3.766], [2.728, 0.707, 1.509], [3.052, 2.933, 3.21], [6.386, 1.468, 7.408], [2.854, 2.392, 7.679], [6.354, 5.039, 9.431], [7.103, 10.715, 4.184], [8.697, 5.537, 0.596], [6.264, 3.837, 4.758], [0.867, 4.273, 5.753], [7.556, 8.734, 6.75], [7.795, 2.187, 2.162]], "Zr": [[10.703, 7.286, 6.622], [8.503, 3.996, 7.129], [5.385, 6.331, 6.775], [2.802, 6.423, 9.208], [10.216, 1.205, 8.605], [7.758, 6.598, 3.919], [0.359, 6.93, 3.433], [2.085, 10.183, 9.529]]}}, "structure_relaxed_by_dft": {"cubic_cell_side_angstrom": 10.715, "positions_angstrom": {"O": [[3.593, 0.588, 10.555], [0.969, 5.266, 2.5], [6.72, 1.791, 0.474], [4.697, 10.308, 6.705], [8.033, 9.591, 5.183], [2.924, 9.694, 5.007], [6.949, 7.266, 5.673], [9.306, 1.509, 10.396], [10.016, 3.186, 5.683], [6.24, 0.953, 5.447], [1.703, 9.292, 7.276], [4.619, 7.419, 2.408], [3.577, 2.888, 9.243], [0.638, 7.966, 1.608], [1.737, 4.802, 9.685], [0.428, 0.577, 4.004], [1.475, 3.284, 4.228], [3.817, 9.204, 8.801], [9.011, 9.035, 0.709], [6.372, 5.386, 2.96], [5.184, 10.167, 3.907], [9.747, 2.894, 2.604], [6.216, 9.254, 10.588], [1.35, 10.628, 0.699], [8.023, 3.732, 0.983], [10.453, 3.258, 8.397], [4.745, 5.69, 8.77], [3.023, 0.995, 3.45], [2.378, 1.113, 6.087], [7.401, 0.196, 2.231], [9.086, 8.138, 7.423], [1.142, 5.986, 5.233], [6.222, 3.131, 9.093], [7.173, 8.319, 2.818], [10.061, 5.359, 7.099], [6.576, 2.808, 3.129], [2.184, 3.917, 6.948], [8.464, 1.353, 4.072], [9.094, 6.214, 2.222], [5.166, 4.195, 0.298], [8.373, 4.494, 9.353], [1.573, 1.213, 8.597], [6.965, 5.407, 7.646], [1.748, 2.499, 1.686], [4.163, 2.181, 1.583], [10.349, 0.401, 6.66], [4.523, 7.837, 5.327], [8.235, 2.026, 8.071], [4.507, 2.025, 6.921], [10.689, 9.816, 9.362], [6.836, 6.09, 0.237], [9.54, 6.891, 4.755], [5.939, 8.173, 7.781], [4.421, 2.665, 4.483], [3.414, 9.554, 1.876], [10.335, 4.408, 0.241], [0.929, 6.706, 8.335], [5.051, 5.016, 5.351], [3.566, 6.483, 0.463], [9.781, 6.704, 10.173], [5.509, 0.853, 9.026], [7.857, 4.749, 5.01], [3.792, 4.62, 2.615], [7.16, 10.351, 7.732], [0.466, 8.661, 5.053], [3.332, 6.981, 7.269], [2.364, 7.614, 3.343], [6.791, 3.061, 6.367], [1.916, 8.148, 10.281]], "Ta": [[4.862, 2.208, 10.485], [3.52, 8.842, 6.799], [5.049, 5.57, 1.645], [4.164, 0.827, 5.15], [0.98, 10.42, 5.579], [2.645, 7.908, 1.453]], "Ti": [[7.983, 2.675, 10.047], [5.701, 9.699, 8.929], [7.358, 9.307, 1.343], [0.037, 5.015, 9.095], [10.461, 8.387, 10.601], [0.45, 3.77, 1.711], [10.094, 2.051, 4.219], [4.12, 8.61, 3.756], [2.727, 0.71, 1.537], [3.128, 2.958, 3.176], [6.372, 1.476, 7.379], [2.853, 2.385, 7.673], [6.321, 5.007, 9.406], [7.102, 10.657, 4.162], [8.659, 5.533, 0.605], [6.259, 3.849, 4.74], [0.928, 4.255, 5.709], [7.556, 8.722, 6.762], [7.815, 2.177, 2.155]], "Zr": [[10.707, 7.293, 6.626], [8.499, 4.01, 7.106], [5.355, 6.337, 6.765], [2.783, 6.389, 9.205], [10.19, 1.192, 8.588], [7.751, 6.598, 3.934], [0.362, 6.932, 3.443], [2.077, 10.188, 9.538]]}}, "run_times": ["melt and quench on the learned potential PET-MAD-S 1.6 (with VASP's single points, to correct its pressure), 6 runs (98 to 102 atoms): 7,179 to 8,270 s each on 4 vCPUs (AMD EPYC).", "r²SCAN+rVV10 relaxation in VASP, 6 runs (98 to 102 atoms): 443 to 8,703 s each on 16 vCPUs (AMD EPYC, Intel Xeon).", "r²SCAN response to a field in VASP, 4 runs (98 to 102 atoms): 1,104 to 3,494 s each on 16 vCPUs (AMD EPYC, Intel Xeon).", "r²SCAN+rVV10 force constants in VASP, 4 runs (98 to 102 atoms): 760 to 1,284 s each on 16 vCPUs (AMD EPYC).", "r²SCAN+rVV10 elastic constants in VASP, 6 runs (98 to 102 atoms): 1,476 to 3,054 s each on 16 vCPUs (AMD EPYC).", "HSE06 levels in VASP, 4 runs (98 to 102 atoms): 233 to 340 s each on 16 vCPUs (AMD EPYC, Intel Xeon).", "r²SCAN optical spectrum in VASP, 4 runs (98 to 102 atoms): 502 to 968 s each on 16 vCPUs (AMD EPYC, Intel Xeon)."]}